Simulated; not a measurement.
{"formula": "CaGa4O7", "space_group": "C2/c", "property": "point defect", "of": {"defect": "interstitial H"}, "method": {"name": "r²SCAN supercell at one k-point, searched from several starting structures in PBEsol, corrected for its size, and set against HSE06's band edges", "program": "VASP 6.6.1, with our DFT code for the band edges and the permittivity, and pydefect 0.10.1 for the correction"}, "notes": ["Charges from +1 to −1 were calculated, in a supercell of 96 atoms whose images lie 10.7 Å apart. There, at one mean-value k-point, away from Γ, VASP relaxed eleven defect structures with PBEsol, and then, with r²SCAN, the best at each charge that the defect held. A relaxation stops, often at its first step in the second functional, once it is predicted to gain under 4 meV more in the first or 8 meV in the second, and that gain is counted. One that runs out of steps may have up to 50 meV left. The size correction (after Kumagai and Oba) uses a static permittivity of 7.0 to 15.1 by axis.", "Only its likeliest places were calculated, so a lower one may have been missed. Only the nearest neighbours are listed, so longer bonds may be left out.", "The remaining notes are on the crystal's structure and ground state.", "The gap in r²SCAN is typically 20 to 30% too narrow, by our tests."], "caution": "Some of these results are doubtful; see the notes after them.", "structure": {"cell": {"a": 13.113, "b": 9.119, "c": 5.617, "beta": 104.78}, "sites": [["Ca", "4e", 0, 0.2066, 0.25], ["Ga", "8f", 0.121, 0.4365, 0.7447], ["Ga", "8f", 0.16, 0.0852, 0.8134], ["O", "4e", 0, 0.464, 0.25], ["O", "8f", 0.1136, 0.25, 0.6355], ["O", "8f", 0.1141, 0.0659, 0.0935], ["O", "8f", 0.1929, 0.4384, 0.0801]], "relaxed_in": "r²SCAN", "starting_structure": "a measured one from the Crystallography Open Database"}, "values": {"stable_charges": null, "transition_levels": null, "formation_energy_with_fermi_level_at_valence_band_top_eV": null, "formation_energy_with_fermi_level_in_mid_gap_eV": null}, "ground_state": {"method": "r²SCAN", "program": "our DFT code", "energy_above_hull_meV_per_atom": 0, "magnetic_order": "none"}, "notes_on_the_results": {"notes": ["The band edges are HSE06's, by our DFT code, 4.5 eV apart. Aligned by the mean electrostatic potential, HSE06's valence-band top lies 0.79 eV below r²SCAN's, and its conduction-band bottom 0.38 eV above r²SCAN's, whose gap is 3.30 eV with the supercell's settings. Unless it is said below, a deep level stays put while those edges move, so its depth changes by that edge's shift.", "The defect's levels aren't settled, since at a charge of 0 and −1 the whole cell rearranged. Started from the same rearrangement, the perfect supercell gains nothing that matters in PBEsol, so the rearrangement is the defect's own, and reaches too far for this cell.", "The study goes on without counting those runs of the defect, so none of the numbers below is settled. As the Fermi level rises through the gap, the defect's charge goes from +1 to −1. (+1/−1) lies 3.96 eV above the valence-band top and 0.52 eV below the conduction-band bottom. It takes more than one electron at once (negative U), and there the charge 0 lies 0.22 eV higher with its electron self-trapped (and its self-interaction taken out). A missing state could only deepen the donor level.", "At a charge of +1, it has 1 O at 0.98 Å. At a charge of −1, it has 2 Ga at 1.68 to 2.16 Å and 1 Ca at 2.41 Å.", "Formation energy, not settled: 0.25 eV with the Fermi level in mid-gap (−1.99 eV at the valence-band top and 1.45 eV at the conduction-band bottom), under the conditions of growth that favour the defect most, with a chemical potential, counted from the element at 0 K, of −0.71 eV for H, in equilibrium with H₂ gas at 1000 K and 1 bar. Steam and other gaseous compounds are counted only as solids at 0 K, so in a crystal that hydrogen reduces easily the true energy is higher. Where the energy is below zero, the defect would form until it had moved the Fermi level. From H₂ gas at 1000 K and 1 bar, whatever else that would form, H⁺ costs −1.99 eV with the Fermi level at the valence-band top.", "At a charge of 0 the defect can capture a hole from the valence-band top, which frees 4.17 eV. Its luminescence isn't settled, since its levels aren't, so these numbers are only for information. The atoms then move, by 6.1 amu^½ Å in mass-weighted distance, and give 1.83 eV to phonons, so the emission peaks at 2.34 eV. Of that relaxation, 0.34 eV is the correction for the cell's size, mostly for the ions' polarisation beyond it. The motion and its forces are only those within the cell. By the forces that set off that motion, the phonons' mean energy is 50 meV, and so the Huang–Rhys factor is 37. That makes the band 0.71 eV wide at half its height in the cold, and 0.82 eV at 300 K. The two states' parabolas cross 0.75 eV up, which is the classical barrier to capture without light. Any error in HSE06's gap passes into these energies. This capture is at the level (+1/0), 4.17 eV above the valence-band top and 0.30 eV below the conduction-band bottom. That isn't among the levels above, since the state at a charge of 0 misses being stable by 0.22 eV where it comes nearest. In that state the electron traps itself. 40% of its orbital is on one Ga, with 32% in all on three O nearby. The Ga's 4 bonds to O, of 1.81 to 1.95 Å, lengthen by between 0.06 and 0.23 Å. The Ga moves 0.31 Å relative to those neighbours.", "At a charge of 0 and −1 at least one starting structure didn't settle, or rearranged the whole cell, and is left out.", "These further numbers aren't settled. Another state at a charge of −1 isn't counted, since the whole cell rearranged. If it is counted, then by r²SCAN's own states, at +1 and −1, without the trapped one, (+1/−1) lies 0.54 eV below the conduction-band bottom."], "on_the_method": {"known_error": "This sort of defect wasn't checked systematically, but donors' levels deeper than 0.1 eV were 0.4 eV from measured ones on average, and anion vacancies' 0.6 eV; formation energies were 0.5 eV off for Schottky and Frenkel pairs, nearly all in halides, and a like calculation of neutral oxygen vacancies was 0.8 eV off."}}, "run_times": {"this_property": ["Our DFT code, r²SCAN single point (24 atoms, 32 k-points): 11 s on 4 vCPUs (Intel Xeon 6975P-C).", "Our DFT code, HSE06 single point with band energies (24 atoms, 24 k-points, bands at 1 k-point): 82 s on 16 vCPUs (AMD EPYC).", "Our DFT code, r²SCAN single point with band energies (24 atoms, 60 k-points, bands at 4 k-points): 18 s on 4 vCPUs (Intel Xeon 6975P-C).", "Our DFT code, r²SCAN DFPT Γ-point phonons, permittivity and Born charges with their ground state (24 atoms, 32 k-points, further k-points of its own for the field's response): 77 s on 16 vCPUs (AMD EPYC).", "pydefect, finite-size charge corrections, 15 runs: 2 to 4 s each on 4 vCPUs (AMD EPYC), summing to 38 s.", "Its runs, timed or not, include those on the perfect crystal, and any on an element, but not those behind its hull of competing phases."]}}